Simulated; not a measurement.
{"formula": "Sr6Bi3P", "space_group": "P2_1/c", "property": "Bader charges", "method": {"name": "r²SCAN+rVV10, with Bader's analysis of the density", "program": "our DFT code", "known_error": "In our tests on over 100 crystals, our DFT code's and VASP's mean charges of an element differed by 0.01 e in the median, and by about 0.3 e at most, in perchlorates, where our DFT code's match a calculation with all the electrons."}, "notes": ["A Bader charge is not an oxidation state: in a salt it's usually smaller, and in an alloy it also counts how the atoms share the space.", "Our own script averages the atoms' charges, and gives any maximum of the density on a bond between two like atoms of a non-metal or metalloid to those atoms.", "The values leave out spin–orbit coupling.", "The remaining notes are on the crystal's structure and ground state.", "The ground state's two gaps alone don't show whether spin–orbit coupling has inverted the bands.", "Without spin–orbit coupling, the gap in r²SCAN+rVV10 of a compound of Pb, Bi or Po can be far wider than the real one, as it is in PbTe and Bi₂Te₃.", "With spin–orbit coupling a gap in r²SCAN+rVV10 is usually too narrow, unless the bands are inverted, so it needn't be nearer the real one than the gap without."], "structure": {"cell": {"a": 8.052, "b": 8.641, "c": 13.958, "beta": 124.85}, "sites": [["Sr", "4e", 0.1342, 0.1791, 0.4374], ["Sr", "4e", 0.2561, 0.7014, 0.4299], ["Sr", "4e", 0.3984, 0.0655, 0.2611], ["Bi", "2a", 0, 0, 0], ["Bi", "4e", 0.2228, 0.078, 0.7478], ["P", "2d", 0.5, 0, 0.5]], "relaxed_in": "r²SCAN+rVV10", "starting_structure": "a calculated one from the Alexandria database"}, "values": {"mean_charges_e": {"Sr": 1.38, "Bi": -2.06, "P": -2.14}, "mean_basin_volumes_Å3": {"Sr": 24.1, "Bi": 68.9, "P": 47.1}}, "ground_state": {"method": "r²SCAN+rVV10", "program": "our DFT code", "energy_above_hull_meV_per_atom": 54, "magnetic_order": "none"}, "run_times": {"this_property": ["Our DFT code, r²SCAN+rVV10 single point with Bader charges (20 atoms, 60 k-points): 28 s on 16 vCPUs (AMD EPYC)."]}}